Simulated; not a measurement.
{"formula": "Sm(OH)2Cl", "space_group": "Pnma", "property": "phonon spectrum", "method": {"name": "harmonic phonons by finite displacements in r²SCAN", "program": "Our DFT code for the forces and phonopy 4.13 for the interpolation, with our own scripts for the force constants and sums", "known_error": "In our tests of r²SCAN on insulators without moments, the highest optical frequency at Γ, without any longitudinal shift, was typically 1.3% from the measured one (91 crystals) and the entropy at 298 K 1.2% (62), with nine in ten within about 6 and 4%, but one soft polar mode was 30% too low."}, "notes": ["The force constants are from frozen waves at 8 distinct wavevectors, on a superlattice that is at least 7 Å across.", "The LO–TO splitting is from Born charges and ε∞ found by perturbation theory in our DFT code with r²SCAN.", "The optical frequencies at Γ are without the shift of the longitudinal modes.", "On a superlattice under 10 Å across the displacements may be off by 5% or more, since it has few of the long waves on which they rest.", "The sums over the modes are given whether or not the crystal survives to each temperature, and leave out anharmonicity and thermal expansion.", "The sums also lack the part of the 4f electrons that are held in the core.", "An instability between the calculated wavevectors could be missed, as could a weak one to a uniform strain.", "The Debye temperature is that of a Debye spectrum with the same mean frequency, and can lie far from the usual one, which rests on the sound waves.", "The dispersion's lines are in the reciprocal axes of the conventional cell, and run from Γ up to the wave that doubles the primitive cell. A point with * is interpolated, which is least sure for the lowest branches, and can make a real mode imaginary. At ζ = 0 the longitudinal modes have their shift for that direction. On a superlattice under 10 Å across, a low mode with * can be off by half or more, as one was in our test of HfVGe.", "Wavevectors q are in the reciprocal axes of the conventional cell.", "Our tests of these vibrations against measurement had no crystal with a partly filled 4f shell in the core.", "The remaining notes are on the crystal's structure and ground state.", "Sm is calculated as trivalent, with its 4f electrons held in the core, so their moment and levels are left out. Its PAW file is pslibrary's, regenerated with an added f projector that was set by agreement with VASP.", "Sm's empty 4f level may really lie below the conduction band, and narrow the gap.", "The gap in r²SCAN is usually too narrow, unless a real 4f level lies inside it."], "structure": {"cell": {"a": 12.663, "b": 3.752, "c": 6.263}, "sites": [["Sm", "4c", 0.0609, 0.25, 0.2483], ["O", "4c", 0.0444, 0.25, 0.6332], ["O", "4c", 0.4184, 0.25, 0.5003], ["H", "4c", 0.1136, 0.25, 0.6988], ["H", "4c", 0.3475, 0.25, 0.4432], ["Cl", "4c", 0.2809, 0.25, 0.9092]], "relaxed_in": "r²SCAN", "starting_structure": "a measured one from the Crystallography Open Database"}, "values": {"has_imaginary_modes": false, "highest_frequency_cm-1": 3734, "optical_frequencies_at_gamma_cm-1": [29, 49, 71, 87, 98, 98, 106, 107, 109, 137, 139, 142, 145, 145, 150, 164, 170, 179, 182, 186, 223, 272, 273, 285, 287, 289, 291, 299, 301, 322, 323, 331, 334, 338, 339, 364, 365, 380, 388, 389, 397, 411, 413, 448, 465, 574, 575, 594, 594, 716, 717, 722, 728, 733, 735, 736, 740, 775, 790, 803, 806, 3686, 3688, 3689, 3691, 3719, 3721, 3723, 3733], "highest_longitudinal_frequency_at_gamma_cm-1": 3734, "frequencies_at_zone_boundary_cm-1": {"q = (1/2, 0, 0)": [20, 20, 32, 32, 50, 50, 93, 93, 105, 105, 106, 106, 138, 138, 146, 146, 148, 148, 166, 166, 185, 185, 230, 230, 273, 273, 286, 286, 290, 290, 300, 300, 322, 322, 333, 333, 338, 338, 365, 365, 388, 388, 396, 396, 412, 412, 465, 465, 574, 574, 594, 594, 717, 717, 724, 724, 734, 734, 738, 738, 787, 787, 803, 803, 3688, 3688, 3692, 3692, 3722, 3722, 3734, 3734], "q = (0, 0, 1/2)": [41, 41, 73, 73, 77, 77, 85, 85, 119, 119, 125, 125, 131, 131, 138, 138, 138, 138, 145, 145, 180, 180, 189, 189, 278, 278, 279, 279, 286, 286, 328, 328, 329, 329, 336, 336, 344, 344, 369, 369, 389, 389, 397, 397, 432, 432, 439, 439, 579, 579, 590, 590, 728, 728, 733, 733, 748, 748, 757, 757, 783, 783, 789, 789, 3687, 3687, 3691, 3691, 3720, 3720, 3725, 3725], "q = (1/2, 0, 1/2)": [47, 47, 69, 69, 80, 80, 82, 82, 120, 120, 123, 123, 131, 131, 139, 139, 139, 139, 145, 145, 180, 180, 189, 189, 278, 278, 278, 278, 287, 287, 328, 328, 329, 329, 336, 336, 344, 344, 369, 369, 390, 390, 397, 397, 434, 434, 437, 437, 579, 579, 590, 590, 729, 729, 733, 733, 752, 752, 753, 753, 782, 782, 790, 790, 3687, 3687, 3691, 3691, 3722, 3722, 3723, 3723], "q = (0, 1/2, 0)": [70, 70, 80, 80, 120, 120, 122, 122, 122, 122, 125, 125, 159, 159, 166, 166, 173, 173, 176, 176, 178, 178, 181, 181, 259, 259, 260, 260, 312, 312, 313, 313, 319, 319, 325, 325, 352, 352, 356, 356, 402, 402, 403, 403, 419, 419, 419, 419, 634, 634, 638, 638, 676, 676, 676, 676, 778, 778, 783, 783, 818, 818, 818, 818, 3688, 3688, 3688, 3688, 3713, 3713, 3713, 3713], "q = (1/2, 1/2, 0)": [75, 75, 75, 75, 121, 121, 121, 121, 123, 123, 123, 123, 163, 163, 163, 163, 174, 174, 174, 174, 180, 180, 180, 180, 260, 260, 260, 260, 312, 312, 312, 312, 322, 322, 322, 322, 354, 354, 354, 354, 402, 402, 402, 402, 419, 419, 419, 419, 636, 636, 636, 636, 676, 676, 676, 676, 781, 781, 781, 781, 818, 818, 818, 818, 3688, 3688, 3688, 3688, 3713, 3713, 3713, 3713], "q = (1/2, 1/2, 1/2)": [78, 78, 78, 78, 109, 109, 109, 109, 116, 116, 116, 116, 166, 166, 166, 166, 174, 174, 174, 174, 181, 181, 181, 181, 276, 276, 276, 276, 292, 292, 292, 292, 328, 328, 328, 328, 364, 364, 364, 364, 370, 370, 370, 370, 438, 438, 438, 438, 646, 646, 646, 646, 656, 656, 656, 656, 777, 777, 777, 777, 831, 831, 831, 831, 3688, 3688, 3688, 3688, 3713, 3713, 3713, 3713], "q = (0, 1/2, 1/2)": [78, 78, 79, 79, 107, 107, 110, 110, 116, 116, 117, 117, 166, 166, 167, 167, 172, 172, 177, 177, 178, 178, 184, 184, 274, 274, 278, 278, 290, 290, 295, 295, 327, 327, 330, 330, 364, 364, 365, 365, 369, 369, 371, 371, 437, 437, 439, 439, 646, 646, 646, 646, 654, 654, 658, 658, 777, 777, 777, 777, 830, 830, 832, 832, 3688, 3688, 3688, 3688, 3713, 3713, 3713, 3713]}, "dispersion_cm-1": {"(ζ, 0, 0)": {"ζ = 0": [0, 0, 0, 31, 49, 71, 87, 98, 98, 106, 107, 109, 137, 139, 145, 145, 147, 150, 164, 170, 182, 186, 223, 237, 272, 273, 285, 287, 289, 291, 299, 301, 322, 323, 331, 335, 338, 339, 364, 365, 388, 389, 396, 397, 411, 413, 465, 466, 574, 575, 594, 594, 716, 717, 722, 727, 733, 735, 736, 740, 785, 790, 803, 806, 3686, 3689, 3691, 3693, 3721, 3723, 3733, 3734], "ζ = 1/4*": [10, 17, 27, 28, 44, 66, 89, 97, 101, 106, 107, 108, 137, 139, 145, 146, 147, 149, 165, 169, 183, 186, 225, 235, 272, 273, 286, 287, 289, 291, 299, 301, 322, 323, 331, 334, 338, 339, 364, 365, 388, 389, 396, 397, 412, 413, 465, 466, 574, 575, 594, 594, 716, 717, 723, 726, 733, 735, 736, 740, 785, 790, 802, 805, 3687, 3688, 3692, 3693, 3722, 3723, 3733, 3734], "ζ = 1/2": [20, 20, 32, 32, 50, 50, 93, 93, 105, 105, 106, 106, 138, 138, 146, 146, 148, 148, 166, 166, 185, 185, 230, 230, 273, 273, 286, 286, 290, 290, 300, 300, 322, 322, 333, 333, 338, 338, 365, 365, 388, 388, 396, 396, 412, 412, 465, 465, 574, 574, 594, 594, 717, 717, 724, 724, 734, 734, 738, 738, 787, 787, 803, 803, 3688, 3688, 3692, 3692, 3722, 3722, 3734, 3734]}, "(0, ζ, 0)": {"ζ = 0": [0, 0, 0, 29, 49, 71, 87, 98, 98, 106, 107, 109, 139, 142, 145, 145, 150, 164, 167, 170, 179, 182, 186, 223, 272, 285, 287, 289, 291, 299, 301, 322, 323, 331, 334, 338, 339, 344, 364, 365, 380, 388, 389, 397, 411, 413, 448, 465, 575, 594, 594, 686, 716, 717, 722, 728, 733, 735, 736, 740, 775, 790, 803, 806, 3686, 3688, 3689, 3691, 3719, 3721, 3723, 3733], "ζ = 1/4*": [50, 56, 68, 68, 91, 95, 101, 105, 119, 125, 134, 138, 146, 146, 154, 154, 162, 165, 166, 174, 178, 178, 178, 183, 265, 270, 284, 284, 299, 301, 313, 315, 322, 324, 324, 325, 358, 359, 370, 371, 389, 391, 393, 394, 413, 414, 430, 433, 608, 615, 654, 668, 675, 682, 686, 689, 765, 768, 772, 786, 792, 796, 802, 811, 3686, 3687, 3688, 3691, 3716, 3717, 3717, 3722], "ζ = 1/2": [70, 70, 80, 80, 120, 120, 122, 122, 122, 122, 125, 125, 159, 159, 166, 166, 173, 173, 176, 176, 178, 178, 181, 181, 259, 259, 260, 260, 312, 312, 313, 313, 319, 319, 325, 325, 352, 352, 356, 356, 402, 402, 403, 403, 419, 419, 419, 419, 634, 634, 638, 638, 676, 676, 676, 676, 778, 778, 783, 783, 818, 818, 818, 818, 3688, 3688, 3688, 3688, 3713, 3713, 3713, 3713]}, "(0, 0, ζ)": {"ζ = 0": [0, 0, 0, 29, 49, 74, 87, 98, 106, 107, 109, 114, 137, 139, 142, 145, 145, 150, 164, 170, 179, 186, 192, 223, 272, 273, 287, 289, 291, 299, 301, 309, 322, 323, 334, 338, 339, 364, 365, 380, 388, 389, 392, 397, 411, 413, 448, 465, 574, 575, 594, 594, 717, 722, 727, 733, 735, 736, 740, 768, 775, 793, 803, 806, 3686, 3688, 3691, 3692, 3719, 3721, 3723, 3733], "ζ = 1/4*": [21, 42, 47, 61, 63, 69, 97, 99, 101, 105, 108, 118, 135, 136, 139, 141, 143, 148, 157, 161, 179, 186, 189, 199, 273, 274, 287, 288, 289, 291, 317, 321, 326, 326, 337, 341, 341, 349, 364, 380, 381, 392, 394, 399, 418, 425, 446, 451, 576, 577, 592, 593, 724, 728, 731, 734, 738, 741, 745, 765, 776, 789, 796, 800, 3686, 3688, 3691, 3691, 3719, 3721, 3723, 3730], "ζ = 1/2": [41, 41, 73, 73, 77, 77, 85, 85, 119, 119, 125, 125, 131, 131, 138, 138, 138, 138, 145, 145, 180, 180, 189, 189, 278, 278, 279, 279, 286, 286, 328, 328, 329, 329, 336, 336, 344, 344, 369, 369, 389, 389, 397, 397, 432, 432, 439, 439, 579, 579, 590, 590, 728, 728, 733, 733, 748, 748, 757, 757, 783, 783, 789, 789, 3687, 3687, 3691, 3691, 3720, 3720, 3725, 3725]}}, "density_of_states": {"bin_width_cm-1": 200, "percent_of_modes": [33, 27, 8, 17, 4, 0, 0, 0, 0, 0, 0, 0, 0, 0, 0, 0, 0, 0, 11]}, "mean_frequency_cm-1": 731, "mean_frequency_by_element_cm-1": {"Sm": 133, "O": 416, "H": 1633, "Cl": 155}, "debye_temperature_of_the_mean_frequency_K": 1402, "widest_gap_cm-1": 2854, "branch_groups": [{"branches": 24, "range_cm-1": [0, 237], "kinetic_energy_percent": {"Cl": 48, "Sm": 46}}, {"branches": 24, "range_cm-1": [257, 466], "kinetic_energy_percent": {"O": 88}}, {"branches": 16, "range_cm-1": [574, 832], "kinetic_energy_percent": {"H": 93}}, {"branches": 4, "range_cm-1": [3686, 3693], "kinetic_energy_percent": {"H": 94}}, {"branches": 4, "range_cm-1": [3713, 3734], "kinetic_energy_percent": {"H": 94}}], "zero_point_energy_meV_per_atom": 135.9, "vibrational_free_energy_meV_per_atom": {"50 K": 136, "100 K": 134, "200 K": 124, "298 K": 108, "600 K": 27, "1000 K": -130}, "vibrational_entropy_J_per_K_mol_atoms": {"50 K": 1.6, "100 K": 5.3, "200 K": 12.7, "298 K": 18.8, "600 K": 32.0, "1000 K": 42.8}, "isochoric_heat_capacity_J_per_K_mol_atoms": {"50 K": 3.3, "100 K": 7.8, "200 K": 13.6, "298 K": 16.8, "600 K": 20.5, "1000 K": 21.9}, "isochoric_specific_heat_at_298_K_J_per_g_K": 0.46, "mean_on_site_force_constant_N_per_m": {"Sm": 214, "O": 374, "H": 276, "Cl": 56}, "rms_displacement_along_one_axis_at_298_K_Å": {"Sm": 0.084, "O": 0.093, "H": 0.165, "Cl": 0.114}, "rms_displacement_along_one_axis_at_0_K_Å": {"Sm": 0.034, "O": 0.059, "H": 0.14, "Cl": 0.059}, "rms_displacement_by_axis_at_298_K_Å": {"Sm": {"a": 0.099, "b": 0.067, "c": 0.081}, "O": {"a": 0.097, "b": 0.091, "c": 0.091}, "H": {"a": 0.13, "b": 0.188, "c": 0.171}, "Cl": {"a": 0.109, "b": 0.104, "c": 0.128}}}, "ground_state": {"method": "r²SCAN", "program": "our DFT code", "energy_above_hull_meV_per_atom": 0, "magnetic_order_without_4f_moments": "none"}, "notes_on_the_results": {"notes": ["The zone's boundary is listed only where a wave doubles the cell. The softest mode there has 73% of its kinetic energy on Sm, 15% on O and 11% on Cl, and moves the atoms mostly along c."]}, "run_times": {"this_property": ["Our DFT code, r²SCAN single point (24 atoms, 48 k-points): 23 s on 4 vCPUs (AMD EPYC).", "Our DFT code, r²SCAN single point, 98 runs: from 8 s (24 atoms, 48 k-points) to 26 s (48 atoms, 24 k-points) on 16 vCPUs (AMD EPYC), summing to 26 min.", "Our DFT code, r²SCAN DFPT permittivity and Born charges with their ground state (24 atoms, 30 k-points, 96-point k-mesh for the field's response in a reduced basis): 2.0 min on 16 vCPUs (AMD EPYC).", "phonopy, phonon spectrum and thermal properties from given force constants (24 atoms): 4 s on 4 vCPUs (AMD EPYC).", "phonopy, phonon density of states from given force constants (24 atoms): 2 s on 4 vCPUs (AMD EPYC).", "phonopy, phonon dispersion from given force constants (24 atoms): 2 s on 4 vCPUs (AMD EPYC).", "Together these used 7.5 vCPU-hours."]}}